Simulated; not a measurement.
{"formula": "Co3O4", "space_group": "Fd-3m", "property": "lattice thermal conductivity", "of": {"temperature_K": 600}, "method": {"name": "the phonons' Boltzmann equation with three-phonon, four-phonon and isotope scattering but none by spins, and wave-like tunnelling between branches, on forces from r²SCAN+U", "program": "The DFT code, phono3py 4.13 and FourPhonon 1.3, with our own scripts for the force constants", "known_error": "In our test of r²SCAN near 300 K on 44 crystals that are bonded in three dimensions, it lay typically 13% above single crystals' measured values and 50% above polycrystals', and one in ten was off by a factor of 2. None of those was a metal or a magnet, or held hydrogen."}, "notes": ["The conductivity is a mean over directions, for the perfect lattice as it is at 0 K, whether or not that survives to this temperature.", "The force constants were fitted to the forces in 22 randomly displaced supercells, with Born charges found by perturbation theory with PBEsol+U, on the crystal as relaxed in that, with a U of 3.32 eV on Co.", "The strongest bonds set the cubic forces' share, which says little of a loosely held atom.", "The carriers' medians are weighted by the heat that each mode carries, and that of the free path needn't be the product of the other two. These medians follow whichever modes still carry the heat, so more scattering can raise them.", "Branches are counted from the lowest at each wavevector.", "The phonons' mesh has 729 wavevectors, and a listed mode's share of the heat is that of all its equivalent wavevectors together. The modes nearest Γ also stand for the longer waves that the mesh misses, so their shares, and those of the lowest frequencies, depend on the mesh.", "Tunnelling between branches is in the conductivity, and is left out of the shares of the heat and of the medians.", "An element's sites are numbered in the order in which the structure lists them.", "The heat capacity and the diffusivity too are the vibrations' alone.", "Wavevectors q are in the reciprocal axes of the conventional cell.", "The remaining notes are on the crystal's structure and ground state.", "In our tests on oxides, the gap in r²SCAN with a U missed measured ones by 0.5 eV on average, and was about as often too wide as too narrow.", "r²SCAN+U can choose the wrong magnetic order, or give one to a crystal that really has none."], "values": {"conductivity_W_per_m_K": 27, "isotopically_pure_conductivity_W_per_m_K": 27, "conductivity_in_100_nm_grains_W_per_m_K": 15, "frequency_below_which_heat_is_carried_in_100_nm_grains_cm-1": {"50%": 133, "90%": 320}, "percent_of_heat_by_the_lowest_three_branches_in_100_nm_grains": 65, "lattice_thermal_diffusivity_mm2_per_s": 6.9, "isochoric_heat_capacity_MJ_per_m3_K": 3.96, "heat_carriers": {"median_free_path_nm": 72, "median_speed_km_per_s": 4.0, "median_lifetime_ps": 18, "percent_of_heat_capacity_that_carries_half_the_heat": 1.2}, "frequency_below_which_heat_is_carried_cm-1": {"50%": 108, "90%": 281}, "percent_of_heat_by_frequency_cm-1": {"0 to 50": 13, "50 to 100": 36, "100 to 150": 27, "150 to 200": 6, "200 to 250": 4, "250 to 300": 6, "300 to 350": 4, "over 350": 4}, "percent_of_heat_by_branch": {"1": 22, "2": 32, "3": 25, "4": 1, "5": 1, "6": 1, "7 to 42": 18}, "modes_that_carry_the_most_heat": [{"branch": 3, "at": "q = (1/9, 1/9, 1/9)", "equivalent_wavevectors": 8, "frequency_cm-1": 61, "speed_km_per_s": 7.6, "lifetime_ps": 52, "percent_of_heat": 7.0}, {"branch": 3, "at": "q = (1/3, 1/9, 1/9)", "equivalent_wavevectors": 24, "frequency_cm-1": 110, "speed_km_per_s": 7.0, "lifetime_ps": 18, "percent_of_heat": 4.3}, {"branch": 2, "at": "q = (1/9, 1/9, 1/9)", "equivalent_wavevectors": 8, "frequency_cm-1": 29, "speed_km_per_s": 3.6, "lifetime_ps": 110, "percent_of_heat": 3.5}, {"branch": 1, "at": "q = (1/9, 1/9, 1/9)", "equivalent_wavevectors": 8, "frequency_cm-1": 29, "speed_km_per_s": 3.6, "lifetime_ps": 110, "percent_of_heat": 3.5}, {"branch": 3, "at": "q = (2/9, 2/9, 0)", "equivalent_wavevectors": 12, "frequency_cm-1": 96, "speed_km_per_s": 7.1, "lifetime_ps": 22, "percent_of_heat": 3.0}, {"branch": 2, "at": "q = (1/3, 1/9, 1/9)", "equivalent_wavevectors": 24, "frequency_cm-1": 62, "speed_km_per_s": 4.1, "lifetime_ps": 36, "percent_of_heat": 2.9}, {"branch": 3, "at": "q = (2/9, 0, 0)", "equivalent_wavevectors": 6, "frequency_cm-1": 64, "speed_km_per_s": 7.0, "lifetime_ps": 34, "percent_of_heat": 2.7}, {"branch": 1, "at": "q = (2/9, 0, 0)", "equivalent_wavevectors": 6, "frequency_cm-1": 40, "speed_km_per_s": 4.3, "lifetime_ps": 89, "percent_of_heat": 2.7}], "heat_capacity_weighted_anharmonic_linewidth_percent_of_frequency": 0.8, "cubic_forces_at_classical_thermal_displacements_percent_of_harmonic": 19, "four_phonon_percent_of_heat_carrying_phonons_scattering": 7, "tunnelling_percent_of_conductivity": 3}, "structure": {"origin_choice": 2, "cell": {"a": 8.085}, "sites": [["Co", "8a", 0.125, 0.125, 0.125], ["Co", "16d", 0.5, 0.5, 0.5], ["O", "32e", 0.2639, 0.2639, 0.2639]], "relaxed_in": "r²SCAN+U (U = 2.3 eV on Co)", "starting_structure": "a calculated one from the Materials Project"}, "ground_state": {"method": "r²SCAN+U", "program": "dft", "energy_above_hull_meV_per_atom": 0, "magnetic_order": "antiferromagnetic"}, "notes_on_the_results": {"notes": ["The forces are those of the antiferromagnetic state that was calculated, at 0 K. Its spins or orbitals then have less symmetry than the crystal, so the fit averages the force constants over their domains, and misses the harmonic forces by 1.3%. Heat that the spins carry is left out, and so is their scattering of phonons. That scattering would lower the lattice's part, above all where the spins are disordered. In our test at 300 K, MnF₂, MnO and MnTe, and NiO and Fe₂O₃ with a U, came out at 0.7 to 1.4 times their measured conductivities, but Cr₂O₃ at 3.4 times.", "The conductivity would be 7% higher without four-phonon scattering, and 1% lower in the relaxation-time approximation.", "Our own correction for the longest sound waves, which phono3py's mesh samples poorly, gives 11% of the conductivity.", "The grains' walls are taken to scatter every phonon. The conductivity in grains includes 0.62 W/(m K) of tunnelling, which was calculated again with the walls' scattering added to the modes' widths.", "By the fitted force constants, the lowest optical mode at Γ is 202 cm⁻¹, with 92% of its kinetic energy on Co (92% on Co1); and the lowest mode of the waves that double the cell, at L, is 112 cm⁻¹, moving the atoms mostly across the wavevector, with 73% of its kinetic energy on Co (50% on Co2 and 23% on Co1) and 27% on O. A mode can be low because its atoms are heavy, so these shares needn't show which atom is held most loosely.", "A separate calculation of its harmonic spectrum, by frozen waves, found no imaginary mode at its own wavevectors.", "The remaining notes are on the crystal's structure and ground state.", "The crystal's relaxation began in space group Imma with 14 atoms in the primitive cell, and ended within 0.03 Å of the higher symmetry of space group Fd-3m."]}, "run_times": {"this_property": ["Drawing of randomly displaced supercells: 1 s on 4 vCPUs (AMD EPYC).", "r²SCAN+U single point, 26 runs (spin-polarised): from 88 s (84 atoms, 2×2×2 k-mesh) to 21 min (140 atoms, 2×2×2 k-mesh) on 16 vCPUs, summing to 3.7 h.", "PBEsol+U single point, 2 runs (28 atoms, 32 k-points, spin-polarised): 19 to 35 s each on 4 vCPUs (Intel Xeon).", "PBEsol+U single point (28 atoms, 200 k-points, spin-polarised): 16 s on 16 vCPUs (Intel Xeon).", "PBEsol+U search for the lowest filling of the orbitals (28 atoms, 16 k-points, spin-polarised, light settings): 1.8 min on 4 vCPUs (Intel Xeon).", "PBEsol+U relaxation (28 atoms, 32 k-points, spin-polarised, 5 steps): 22 s on 16 vCPUs (Intel Xeon).", "PBEsol+U single point with band energies, 3 runs (28 atoms, 200 k-points, spin-polarised): from 28 s (bands at 46 k-points) to 29 s (bands at 19 k-points) on 16 vCPUs (Intel Xeon), summing to 85 s.", "PBEsol+U DFPT permittivity and Born charges with their ground state (28 atoms, 64 k-points, further k-points of its own for the field's response, spin-polarised): 3.1 min on 16 vCPUs (Intel Xeon).", "phono3py and FourPhonon, phonon Boltzmann transport with three-phonon scattering and randomly sampled four-phonon processes, after a fit of force constants to given forces (14 atoms, 729 three-phonon q-points): 93 s on 16 vCPUs (AMD EPYC).", "Together these used 62 vCPU-hours."]}}